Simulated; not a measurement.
{"formula": "K2UO2(C2O4)(SO4)·3H2O", "space_group": "P-1", "property": "relaxed structure and formation energy", "method": {"name": "r²SCAN+U (U = 1 eV on uranium)", "program": "dft", "known_error": "On oxides and halides of Ce and uranium in our tests, it missed measured formation enthalpies by 0.04 eV per atom on average."}, "notes": ["The values with spin–orbit coupling rest on a further run, with no atom moved. All the others leave it out.", "The hull is built from a list of measured and predicted phases of these elements, in the same method. Most of those were relaxed by a learned potential and then loosely by DFT, which in a few left the potential's cell as it was.", "The energies of the metals with a U, and of O₂, F₂ and Cl₂, each have a shift that is fitted to measured formation enthalpies.", "The formation energy leaves out zero-point energy, which matters with so much hydrogen.", "A label such as K1 counts that element's sites, in the structure's order.", "Our list of phases has no other structure of this formula, so none was compared.", "Uranium has no stable isotope, so this crystal is radioactive.", "The formation energy isn't corrected for spin–orbit coupling.", "In our tests on UO₂, CeO₂ and CeF₃, the gap in r²SCAN+U was about 1 to 3 eV too narrow (against the measured gaps in Chen and Kaltsoyannis, J. Phys. Chem. C 126, 11426, 2022; Lukens et al., Chemical Science, 2023; and Itoh et al., Journal of Luminescence, 2009).", "With spin–orbit coupling a gap in r²SCAN+U is usually too narrow, so it needn't be nearer the real one than the gap without."], "structure": {"cell": {"a": 5.767, "b": 9.521, "c": 11.844, "alpha": 89.15, "beta": 85.33, "gamma": 82.14}, "sites": [["K", "2i", 0.2067, 0.3519, 0.0729], ["K", "2i", 0.2455, 0.9845, 0.8577], ["U", "2i", 0.2268, 0.7663, 0.3976], ["H", "2i", -0.0152, 0.2323, 0.3079], ["H", "2i", 0.1653, 0.4462, 0.7755], ["H", "2i", 0.1878, 0.1125, 0.2829], ["H", "2i", 0.3483, 0.643, 0.7977], ["H", "2i", 0.372, 0.4388, 0.8529], ["H", "2i", 0.5528, 0.2633, 0.2973], ["C", "2i", 0.0305, 0.5179, 0.5597], ["C", "2i", 0.5003, 0.9601, 0.5566], ["S", "2i", 0.2667, 0.7696, 0.094], ["O", "2i", 0.0292, 0.562, 0.3614], ["O", "2i", 0.0472, 0.13, 0.5636], ["O", "2i", 0.0567, 0.1671, 0.2492], ["O", "2i", 0.0731, 0.8081, 0.0219], ["O", "2i", 0.1341, 0.6245, 0.5679], ["O", "2i", 0.1661, 0.8136, 0.2146], ["O", "2i", 0.212, 0.4851, 0.8439], ["O", "2i", 0.3452, 0.6161, 0.0949], ["O", "2i", 0.4134, 0.8466, 0.5611], ["O", "2i", 0.4116, 0.9849, 0.3641], ["O", "2i", 0.4523, 0.715, 0.7826], ["O", "2i", 0.463, 0.849, 0.0632], ["O", "2i", 0.5013, 0.3396, 0.6387]], "relaxed_in": "r²SCAN+U (U = 1 eV on uranium)", "before_relaxation": {"source": "a measured one from the Crystallography Open Database", "space_group": "P-1", "cell": {"a": 5.743, "b": 9.544, "c": 11.845, "alpha": 89.49, "beta": 84.95, "gamma": 83.01}, "sites": [["K", "2i", 0.203, 0.3538, 0.0715], ["K", "2i", 0.2532, 0.9868, 0.8577], ["U", "2i", 0.2304, 0.7642, 0.3992], ["H", "2i", 0.0021, 0.2275, 0.3095], ["H", "2i", 0.1575, 0.4803, 0.7695], ["H", "2i", 0.1714, 0.0909, 0.2732], ["H", "2i", 0.3259, 0.6566, 0.7861], ["H", "2i", 0.3819, 0.4659, 0.8372], ["H", "2i", 0.4676, 0.292, 0.2926], ["C", "2i", 0.0309, 0.519, 0.5595], ["C", "2i", 0.495, 0.9626, 0.5576], ["S", "2i", 0.2632, 0.7689, 0.0965], ["O", "2i", 0.0333, 0.5612, 0.3615], ["O", "2i", 0.0415, 0.133, 0.562], ["O", "2i", 0.0591, 0.163, 0.2463], ["O", "2i", 0.0725, 0.809, 0.0256], ["O", "2i", 0.1396, 0.6222, 0.5673], ["O", "2i", 0.1644, 0.8122, 0.2171], ["O", "2i", 0.2105, 0.4795, 0.8451], ["O", "2i", 0.3353, 0.6177, 0.0949], ["O", "2i", 0.4043, 0.8494, 0.5621], ["O", "2i", 0.4217, 0.9804, 0.3632], ["O", "2i", 0.456, 0.7147, 0.7821], ["O", "2i", 0.4622, 0.8462, 0.0654], ["O", "2i", 0.4995, 0.3387, 0.6363]]}}, "values": {"formation_energy_eV_per_atom": -1.753, "energy_above_hull_meV_per_atom": 33, "band_gap_eV": 2.3, "gap_is_direct": true, "least_direct_gap_eV": 2.3, "density_g_per_cm3": 3.03, "volume_Å3_per_atom": 12.84, "magnetic_order": "none", "band_gap_with_spin_orbit_eV": 2.01, "least_direct_gap_with_spin_orbit_eV": 2.03, "dimensions_of_bonding": 3, "is_polar": false, "nearest_neighbours_Å": {"H–O": 0.97, "C–O": 1.25, "S–O": 1.46, "U–O": 1.77, "K–O": 2.68}, "neighbours": {"K1": "8 O at 2.68 to 3.17 Å", "K2": "8 O at 2.69 to 3.19 Å [1 more O at 3.77 Å]", "U": "7 O (2 at 1.77 to 1.78 and 5 at 2.25 to 2.48 Å, the nearest two 179° apart) [distorted UO₇ pentagonal bipyramid]", "H1 and H2": "1 O at 0.97 Å, facing 1 O at 2.03 to 2.05 Å (O–H···O 157 to 174°)", "H3, H4, H5 and H6": "1 O at 0.97 to 0.98 Å, facing 1 O at 1.80 to 1.97 Å (O–H···O 160 to 170°)", "C1 and C2": "2 O at 1.25 to 1.26 Å (126 to 127° apart) and 1 C at 1.53 to 1.54 Å", "S": "4 O (2 at 1.46, 1 at 1.47 and 1 at 1.54 Å)", "O1, O5 and O9": "1 C at 1.25 Å and 1 U at 2.44 to 2.47 Å", "O2 and O13": "1 U at 1.77 to 1.78 Å", "O3, O7 and O11": "2 H at 0.97 to 0.98 Å (105 to 106° apart) and 2 K at 2.72 to 2.98 Å (K–O–K 85 to 103°)", "O4 and O12": "1 S at 1.46 Å and 3 K at 2.68 to 3.02 Å", "O6": "1 S at 1.54 Å, 1 U at 2.25 Å and 1 K at 3.02 Å", "O8": "1 S at 1.47 Å and 2 K at 2.76 and 3.17 Å", "O10": "1 C at 1.26 Å, 1 U at 2.48 Å and 1 K at 3.19 Å"}, "shortest_distances_of_other_pairs_Å": {"K–S": 3.44, "K–K": 3.91}, "lowest_mixture_of_other_formulas": [{"formula": "H2O", "space_group": "Cmc2_1", "share_of_atoms": 0.36, "formation_energy_eV_per_atom": -1.094, "structure_is_from": "the Materials Project"}, {"formula": "K2SO4", "space_group": "Pnma", "share_of_atoms": 0.28, "formation_energy_eV_per_atom": -2.132, "structure_is_from": "the Materials Project"}, {"formula": "CO2", "space_group": "Pa-3", "share_of_atoms": 0.24, "formation_energy_eV_per_atom": -1.463, "structure_is_from": "the Materials Project"}, {"formula": "UO2", "space_group": "Cmce", "share_of_atoms": 0.12, "formation_energy_eV_per_atom": -3.696, "structure_is_from": "our own calculations"}], "energy_above_that_mixture_meV_per_atom": 33}, "measured": ["Measured at an unlisted temperature: a = 5.743 Å, b = 9.544 Å, c = 11.845 Å, α = 89.49°, β = 84.95° and γ = 83.01° (Zhurnal Neorganicheskoi Khimii 49, 2068, 2004; COD 1534169). The relaxed volume is the same. In the measured cell, the relaxed fractional coordinates put every atom but H within 0.07 Å of its measured place, and every H within 0.54 Å. A measured place of H is often rough, above all where it was found with X-rays, which hardly see H and put it too near the atom that it is bonded to.", "Measured: volume 12.84 Å³/atom (diffraction)."], "notes_on_the_results": {"notes": ["DFT reaches this structure both by itself and after a learned potential has taken the relaxation's first steps. No distortion of lower symmetry was looked for, except any that an order of spins or orbitals brings, so the crystal may be unstable against one.", "Through its 7 O, U shares a corner with 1 S. Through its 4 O, S shares a corner with 1 U. That count leaves out K and C.", "The formation energy is relative to bcc K, uranium's fitted energy, H₂ molecules, graphite, orthorhombic S₈ and O₂'s fitted energy.", "The relaxed crystal is itself among the listed phases, one from the Materials Project, and the Materials Project or the COD lists a sample in its space group.", "No moments survive from a start with parallel spins.", "Occupations of the f shells' natural orbitals, out of 1 for each spin, with U = 1 eV on uranium: U, 0.60, 0.27 × 2, 0.10, 0.05, 0.02, 0.01 in both spins.", "The band gap is direct, at the zone-boundary point k = (0, 0.5, 0.5). The conduction bands are as low at Γ, to within 0.01 eV. Here k is in the reciprocal axes of the conventional cell."]}, "run_times": {"relaxation_and_ground_state": ["The learned potential PET-OMat, first guess at the structure, which DFT may not use (50 atoms): 28 s on 4 vCPUs (AMD EPYC).", "r²SCAN+U single point, 4 runs (50 atoms): from 17 s (12 k-points) to 99 s (16 k-points, spin-polarised) on 16 vCPUs (Intel Xeon), summing to 4.2 min.", "r²SCAN+U relaxation, 2 runs (50 atoms): 3.1 min (12 k-points, 10 steps) and 4.0 min (16 k-points, 11 steps) on 16 vCPUs (Intel Xeon).", "r²SCAN+U single point with band energies, 2 runs (50 atoms, 72 k-points): 1.8 min (bands at 38 k-points) and 1.8 min (bands at 90 k-points) on 16 vCPUs (Intel Xeon).", "r²SCAN+U+SOC single point with band energies (50 atoms, 12 k-points, bands at 14 k-points): 5.0 min on 16 vCPUs (Intel Xeon).", "r²SCAN+U+SOC single point with band energies (50 atoms, 12 k-points, with a search for the band edges over many further k-points): 1.8 h on 32 vCPUs (Intel Xeon).", "Together these used 63 vCPU-hours."]}}